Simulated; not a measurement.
{"formula": "LaMg9Zn3", "space_group": "C2/m", "property": "Bader charges", "method": {"name": "r²SCAN, with Bader's analysis of the density", "program": "our DFT code", "known_error": "In our tests on over 100 crystals, our DFT code's and VASP's mean charges of an element differed by 0.01 e in the median, and by about 0.3 e at most, in perchlorates, where our DFT code's match a calculation with all the electrons."}, "notes": ["Sites are numbered by element in the order of the structure's list, and are given only where an element's atoms differ by 0.05 e or more.", "A Bader charge is not an oxidation state: in a salt it's usually smaller, and in an alloy it also counts how the atoms share the space.", "Our own script averages the atoms' charges, and gives any maximum of the density on a bond between two like atoms of a non-metal or metalloid to those atoms.", "Electrons between the atoms, as in an electride, count as an atom's unless the density has a maximum there."], "values": {"mean_charges_e": {"La": 1.02, "Mg": 1.03, "Zn": -3.23}, "charges_of_unlike_sites_e": {"Zn1": -4.71, "Zn2": -2.49}, "mean_basin_volumes_Å3": {"La": 28.5, "Mg": 11.6, "Zn": 45.5}, "electrons_outside_the_atoms_per_formula_unit": 0.62}, "structure": {"cell": {"a": 5.581, "b": 14.054, "c": 7.531, "beta": 110.98}, "sites": [["La", "2a", 0, 0, 0], ["Mg", "2c", 0, 0, 0.5], ["Mg", "8j", 0.0986, 0.39, 0.2113], ["Mg", "8j", 0.172, 0.178, 0.3428], ["Zn", "2d", 0, 0.5, 0.5], ["Zn", "4e", 0.25, 0.25, 0]], "relaxed_in": "r²SCAN", "starting_structure": "a calculated one from the Alexandria database"}, "ground_state": {"method": "r²SCAN", "program": "our DFT code", "energy_above_hull_meV_per_atom": 1, "magnetic_order": "none"}, "notes_on_the_results": {"notes": ["The density has maxima away from the nuclei, whose 0.62 electrons per formula unit belong to no atom.", "The basins leave out 2% of the cell, where the density is under 0.001 electrons per bohr³ or belongs to no atom."]}, "run_times": {"this_property": ["Our DFT code, r²SCAN single point with Bader charges (13 atoms, 375 k-points): 26 s on 16 vCPUs (AMD EPYC)."]}}